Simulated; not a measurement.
{"formula": "WMoO6", "space_group": "Amm2", "property": "point defect", "of": {"defect": "Nb on W's site"}, "method": {"name": "r²SCAN supercell at one k-point, searched from several starting structures in PBEsol, relaxed in VASP, given its energies by single points in our DFT code, corrected for its size, and set against HSE06's band edges", "program": "VASP 6.6.1 for the supercells' structures, with our DFT code for their energies, our DFT code for the band edges and the permittivity, and pydefect 0.10.1 for the correction", "known_error": "Twenty-four acceptors' levels were 0.26 eV from measured ones on average, and mostly too deep; formation energies were 0.5 eV off for Schottky and Frenkel pairs, nearly all in halides, and a like calculation of neutral oxygen vacancies was 0.8 eV off. All those tests but the oxygen vacancies' had VASP's energies for the supercells, and not our DFT code's. The cells weren't relaxed again in our DFT code, which would usually change the energies only slightly."}, "notes": ["Charges from +3 to −1 were calculated, in a supercell of 64 atoms whose images lie 10.7 Å apart. There, at one mean-value k-point, away from Γ, VASP relaxed 13 defect structures with PBEsol, and then, with r²SCAN, the best at each charge that the defect held. A relaxation stops, often at its first step in the second functional, once it is predicted to gain under 4 meV more in the first or 8 meV in the second, and that gain is counted. One that runs out of steps may have up to 50 meV left. The size correction (after Kumagai and Oba) uses a static permittivity of 9 to 176 by axis.", "Where Nb has a partly filled d or f shell, its levels are less sure, since r²SCAN misplaces such a shell.", "Its structure at a charge of +1 isn't described here, and may differ by bonds that are broken or made. Only the nearest neighbours are listed, so longer bonds may be left out. In such a compound of Mo and W, HSE06's gap may be too wide as well as too narrow, and the levels' depths err with it. The edges' error also passes into the formation energies of charged states, and of those with a shallow or localised carrier.", "The remaining notes are on the crystal's structure and ground state.", "The gap in r²SCAN is typically 20 to 30% too narrow, by our tests."], "caution": "Some of these results are doubtful; see the notes after them.", "values": {"host_band_gap_eV": 2.73, "stable_charges": null, "transition_levels": [{"charges": "+2/+1", "above_valence_band_eV": null, "below_conduction_band_eV": null}, {"charges": "+1/-1", "above_valence_band_eV": null, "below_conduction_band_eV": null}], "formation_energy_with_fermi_level_at_valence_band_top_eV": {"+2": null, "+1": null, "-1": 2.49}, "formation_energy_with_fermi_level_in_mid_gap_eV": 1.13, "growth_for_these_energies": {"favours_the_defect": "most", "chemical_potentials_from_elements_at_0_K_eV": {"Nb": -7.4, "W": -5.95}, "in_equilibrium_with": ["the phases into which the crystal would decompose, in its place", "O₂ gas at 1000 K and 1 bar", "solid MoO₃ from the Materials Project", "solid Nb₁₂MoO₃₃ (structure by analogy)"]}, "unpaired_electrons": {"+2": null, "+1": 0, "-1": 0}}, "structure": {"cell": {"a": 7.364, "b": 5.512, "c": 5.559}, "sites": [["W", "2a", 0, 0, 0], ["Mo", "2b", 0.5, 0, 0.1482], ["O", "4c", 0.2509, 0, 0.0693], ["O", "4d", 0, 0.2455, 0.7965], ["O", "4e", 0.5, 0.2443, 0.3425]], "relaxed_in": "r²SCAN", "starting_structure": "a calculated one from the Materials Project"}, "ground_state": {"method": "r²SCAN", "program": "our DFT code", "energy_above_hull_meV_per_atom": 7, "magnetic_order": "none"}, "notes_on_the_results": {"notes": ["Aligned by the mean electrostatic potential, HSE06's valence-band top lies 0.66 eV below r²SCAN's, and its conduction-band bottom 0.28 eV above r²SCAN's, whose gap is 1.79 eV with the supercell's settings. These values leave out spin–orbit coupling, which narrows the ground state's gap by 0.07 eV. Unless it is said below, a deep level stays put while those edges move, so its depth changes by that edge's shift.", "The formation energies and levels are from single points in our DFT code with r²SCAN, at the same k-point, on the structures that VASP relaxed: the perfect cell's and the defect's at charges of +3, +2, +1, 0 and −1, and also as the trapped hole distorts it. The elements' energies are our DFT code's too, as the chemical potentials are. The structures, the spins and the orbitals that decide which states count are VASP's. So are r²SCAN's own gap and band edges above.", "At a charge of −1, it has 6 O at 1.83 to 2.23 Å, where W had 6 O at 1.76 to 2.16 Å. At a charge of +2, with one unpaired electron and 88% of the atoms' spin on two O, it has 6 O at 1.85 to 2.22 Å, where W had 4 O at 1.76 to 1.89 Å, and lies 0.6 Å off the site, and one O atom has moved 1.4 Å off its site.", "These energies put the crystal 7 meV per atom above its competing phases of other formulas, which is within the functional's error, so it is taken as level with them, which narrows the chemical potentials' range or fixes them.", "These further numbers aren't settled. A state at a charge of +3 isn't counted, since this method can't put a further, loosely held hole on the same footing as the trapped first one. The distortion that traps the hole costs 0.84 eV, so that its light would peak at 1.33 eV.", "The closed shell at a charge of +1 came out unstable beside a stable open one, from whose structure it wasn't started. So a lower form or spin of it may have been missed, and its energy and levels aren't settled.", "These numbers aren't settled, and are only for information. With the Fermi level at the valence-band top, the formation energy came out at 0.89 eV at a charge of +1.", "With the Fermi level at the valence-band top, the formation energy is 1.93 eV at a charge of 0. By these runs that charge is never stable.", "O₂ is taken as no richer than at 1000 K and 1 bar, and all else is at 0 K. With the Fermi level near enough to the valence-band top, or less than 0.23 eV below the conduction-band bottom, its energy is below zero, so it would form until it had pushed the Fermi level back.", "Another form of this crystal is 4 meV per atom lower, so this one may be unstable to a distortion that this supercell can't hold.", "With two or more holes, this defect may have a lower structure than the search found, since two O atoms can then bond, and not every pair was tried. So the values that this is likeliest to change aren't given, and the others are for the structures that were found."]}, "run_times": {"this_property": ["Our DFT code, r²SCAN single point, 8 runs: from 5 s (8 atoms, 72 k-points) to 48 s (64 atoms, 1 k-point, spin-polarised) on 4 vCPUs, summing to 3.5 min.", "Our DFT code, HSE06 single point with band energies (8 atoms, 72 k-points, bands at 2 k-points): 24 s on 16 vCPUs (AMD EPYC).", "Our DFT code, r²SCAN single point with band energies, 2 runs (8 atoms, 200 k-points): 11 s (bands at 4 k-points) and 14 s (bands at 18 k-points) on 4 vCPUs.", "Our DFT code, r²SCAN DFPT Γ-point phonons, permittivity and Born charges with their ground state (8 atoms, 128 k-points, further k-points of its own for the field's response): 18 s on 16 vCPUs (AMD EPYC).", "Our DFT code, r²SCAN DFPT Γ-point phonons with their ground state (8 atoms, 512 k-points): 22 s on 16 vCPUs (AMD EPYC).", "pydefect, finite-size charge corrections, 23 runs: 2 to 4 s each on 4 vCPUs, summing to 76 s.", "Its runs, timed or not, include those on the perfect crystal, and any on an element, but not those behind its hull of competing phases."]}}